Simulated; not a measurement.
{"formula": "CoFe5(PO4)6", "space_group": "R3", "property": "orbital make-up of the electronic states", "method": {"name": "r²SCAN+U (U = 2.3 eV on Co and 2.5 eV on Fe), with Löwdin's projections of the states", "program": "our DFT code", "known_error": "In our tests on eleven compounds of Cr to Ni, VASP's U, which acts on other orbitals than our DFT code's, gave the d states 1 to 9 points more of the valence edge, in one made the lowest empty state another band's, and moved the d states' centre up by up to 0.4 eV and the anion's p down by up to 0.6 in the five where those were compared, while another choice of orbitals often changes a share by 10 to 60% of itself."}, "notes": ["Our DFT code projects the states on free atoms' orbitals, made orthogonal by Löwdin's method, and our own script averages over energy, so counts and shares are approximate.", "A shell's centre is the mean energy of the middle 80% of its filled states, over all its element's atoms, and its marks are the means around their 10% and 90% points. Its count includes its share of the bonds, so a formally empty shell has one too.", "What a shell has below the lowest energy that is counted, as in the 2s bands of N, O and F, is left out, so its count can be short.", "Energies are from the valence-band top, and states are counted down to −12 eV. A shell may have gaps between its marks, so its centre is a mean and needn't be a level. Weight in a distant band can pull a mark far out, and the centre too.", "The U lowers the filled states of the shell that it acts on and raises the empty ones, so these figures depend on its size.", "The shares of the highest filled and the lowest empty state are means over any states that are degenerate with them. Those within 0.3 eV can differ, since a flatter band nearby can outweigh that state.", "The rest of the states lies in shells that aren't named, such as most elements' outer s, or in no orbital, as between the atoms. Most metals' empty p shells aren't projected on, so their neighbours' counts and shares take in part of that weight.", "The remaining notes are on the crystal's structure and ground state.", "In our tests on oxides, the gap in r²SCAN with a U missed measured ones by 0.5 eV on average, and was about as often too wide as too narrow.", "r²SCAN+U can choose the wrong magnetic order, or give one to a crystal that really has none."], "caution": "The crystal's structure or ground state is in some doubt; see the notes after the results.", "values": {"filled_shells": {"Co 3d": {"electrons_per_atom": 6.8, "centre_eV": -4.58, "lower_mark_eV": -7.3, "upper_mark_eV": -1.0}, "Fe 3d": {"electrons_per_atom": 5.6, "centre_eV": -5.94, "lower_mark_eV": -7.9, "upper_mark_eV": -2.0}, "P 3p": {"electrons_per_atom": 1.0, "centre_eV": -5.15, "lower_mark_eV": -7.3, "upper_mark_eV": -2.3}, "O 2p": {"electrons_per_atom": 5.1, "centre_eV": -2.96, "lower_mark_eV": -7.1, "upper_mark_eV": -0.5}}, "shares_within_0.3_eV_of_the_valence_band_top_percent": {"O 2p": 91, "Fe 3d": 5, "Co 3d": 2, "the rest": 2}, "shares_within_0.3_eV_of_the_conduction_band_bottom_percent": {"Co 3d": 53, "Fe 3d": 30, "O 2p": 14, "P 3p": 1, "the rest": 2}, "shares_of_the_highest_filled_state_percent": {"O 2p": 99, "the rest": 1}, "shares_of_the_lowest_empty_state_percent": {"Co 3d": 75, "O 2p": 16, "Fe 3d": 5, "P 3p": 1, "the rest": 3}, "other_spins_edge_below_the_valence_band_top_eV": 0.01, "other_spins_edge_above_the_conduction_band_bottom_eV": 0.3, "top_and_bottom_have_opposite_spins": false}, "structure": {"cell": {"a": 8.568, "c": 20.079}, "sites": [["Co", "3a", 0, 0, 0.0007], ["Fe", "3a", 0, 0, 0.1462], ["Fe", "3a", 0, 0, 0.2937], ["Fe", "3a", 0, 0, 0.5011], ["Fe", "3a", 0, 0, 0.6481], ["Fe", "3a", 0, 0, 0.7946], ["P", "9b", 0, 0.2977, 0.8983], ["P", "9b", 0.0348, 0.6667, 0.064], ["O", "9b", 0.0101, 0.1774, 0.5764], ["O", "9b", 0.0097, 0.8329, 0.075], ["O", "9b", 0.0118, 0.2057, 0.9611], ["O", "9b", 0.0107, 0.8063, 0.4595], ["O", "9b", 0.1393, 0.6773, 0.0019], ["O", "9b", 0.1425, 0.4613, 0.5032], ["O", "9b", 0.1667, 0.4883, 0.886], ["O", "9b", 0.1664, 0.6765, 0.3864]], "relaxed_in": "r²SCAN+U (U = 2.3 eV on Co and 2.5 eV on Fe)", "starting_structure": "a calculated one from the Alexandria database"}, "ground_state": {"method": "r²SCAN+U", "program": "our DFT code", "energy_above_hull_meV_per_atom": 48, "magnetic_order": "ferrimagnetic", "kind_of_order_is_decided_in_this_method": false}, "notes_on_the_results": {"notes": ["The remaining notes are on the crystal's structure and ground state.", "The electrons with a U may settle in several states, and this is the lowest that a search found in this cell."]}, "run_times": {"this_property": ["Our DFT code, r²SCAN+U single point with density of states (36 atoms, 4×4×4 k-mesh, 8×8×8 k-mesh for the density of states, spin-polarised): 4.9 min on 16 vCPUs (AMD EPYC)."]}}